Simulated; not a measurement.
{"formula": "Sm2Ru3Sn5", "space_group": "I-43m", "property": "magnetic ground state among collinear orders", "method": {"name": "r²SCAN", "program": "our DFT code", "known_error": "On metals with no moment on V to Ni or in an f shell in our tests, it told rightly whether a magnet has a net moment or is an antiferromagnet in 4 of 7, gave moments to 7 of 18 that have no magnetic order, and made weak magnets' moments several times too large. Its competing phases and elements may have used any of our builds. Put on one zero, their energies agreed within 0.13 meV per atom in nine of ten, but about one magnetic run in fifty ended in another state."}, "notes": ["The moments are spins alone, and a site's is that within a sphere whose radius is about 0.4 of its atom's shortest bond.", "The values with spin–orbit coupling rest on a further run, with no atom moved and the spins started along c. All the others leave it out. That run, and the one without it on the same k-points, are VASP's in r²SCAN, since our DFT code can't add it with our PAW files that hold 4f electrons in the core. VASP's hold them there too.", "Sm is calculated as trivalent, with its 4f electrons held in the core, so their moment and levels are left out. Its PAW file is pslibrary's, regenerated with an added f projector that was set by agreement with VASP.", "The ground state's values with spin–orbit coupling are our DFT code's without it, plus the changes that VASP finds in r²SCAN, since our DFT code can't add it with our PAW files that hold 4f electrons in the core."], "caution": "Some of these results are doubtful; see the notes after them.", "values": {"magnetic_order_without_4f_moments": "ferromagnetic", "kind_of_order_is_decided_in_this_method": false, "net_moment_without_4f_moments_μB_per_formula_unit": 0.38, "magnetisation_without_4f_moments_T": 0.021, "site_moments_without_4f_moments_μB": {"Ru": 0.09}, "spin_polarisation_at_fermi_level_percent_without_4f_moments": -4, "with_spin_orbit": {"net_spin_moment_without_4f_moments_μB_per_formula_unit": 0.1}, "without_it_on_the_same_k_points": {"net_spin_moment_without_4f_moments_μB_per_formula_unit": 0.43}, "list_of_orders": [{"order": "parallel spins", "energy_meV_per_magnetic_atom": 0}, {"order": "no moments", "energy_meV_per_magnetic_atom": 1.3}]}, "structure": {"cell": {"a": 9.502}, "sites": [["Sm", "8c", 0.1999, 0.1999, 0.1999], ["Ru", "12e", 0.3497, 0, 0], ["Sn", "8c", 0.3841, 0.3841, 0.3841], ["Sn", "12d", 0.25, 0.5, 0]], "relaxed_in": "r²SCAN", "starting_structure": "a calculated one from the Open Quantum Materials Database"}, "ground_state": {"method": "r²SCAN", "program": "our DFT code", "energy_above_hull_meV_per_atom": 7}, "notes_on_the_results": {"notes": ["By their coarse meshes of k-points, the list's energies can be several meV off.", "The polarisation is averaged over about 0.1 eV, and is negative since it favours the minority spin.", "Learned potentials relaxed some other structures of this formula and put them higher, and DFT didn't calculate them, so one may still be lower.", "The magnetic order is undecided, since the lowest states are too close to rank with confidence. One of them has no moments, and the values are for another. DFT often gives a metal weak moments, outside its 4f shells, that the real one lacks, so this one's may not be real. In the real crystal, ordered 4f spins can induce such weak moments, and set their order.", "No state is clearly lower than this one, of those found from seven collinear starts. The list's distances and energies, per Ru, are from rougher runs with fewer k-points, on the structure relaxed from parallel spins. With the full k-points, and relaxed only where that promised a gain, the best other state lies 1.3 meV per Ru higher. One rougher run, whose opposed spins are slight within the atomic spheres, ended 0.3 meV per Ru above parallel spins, and isn't counted among the other states."]}}